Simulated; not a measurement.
{"formula": "Ca2Nb2O7", "space_group": "Fd-3m", "property": "elastic stiffness", "method": {"name": "r²SCAN, from the stresses under strains of about 1% with the atoms relaxed, at 0 K", "program": "dft", "known_error": "In our tests of r²SCAN on semiconductors and insulators without moments, the bulk modulus was typically 6% from the measured one (167 crystals), and the shear modulus 4%, mostly too high (57)."}, "notes": ["The constants are the independent ones, in Voigt's notation.", "The first three moduli are a polycrystal's, as Hill's means of Reuss's and Voigt's bounds, and they give the sound speeds and the Debye temperature. The hydrostatic bulk modulus is a single crystal's, in the limit of zero pressure. The minimum conductivity is Cahill's estimate of what vibrations alone would carry in the same solid fully disordered, at high temperature, and isn't the crystal's.", "An elastically stable crystal can still have unstable vibrations.", "The remaining notes are on the crystal's structure and ground state.", "A real form can lie above another if it is made at high pressure or temperature. DFT can also misrank two forms, as r²SCAN puts rutile above anatase, and hcp Co above bcc.", "The gap in r²SCAN is typically 20 to 30% too narrow, by our tests."], "structure": {"origin_choice": 2, "cell": {"a": 10.435}, "sites": [["Ca", "16c", 0, 0, 0], ["Nb", "16d", 0.5, 0.5, 0.5], ["O", "8a", 0.125, 0.125, 0.125], ["O", "48f", 0.4325, 0.125, 0.125]], "relaxed_in": "r²SCAN", "starting_structure": "a calculated one from the Materials Project"}, "values": {"bulk_modulus_GPa": 155, "shear_modulus_GPa": 101, "young_modulus_GPa": 248, "poisson_ratio": 0.23, "elastically_stable": true, "elastic_constants_GPa": {"C11": 273, "C12": 95.7, "C44": 110}, "density_g_per_cm3": 4.42, "hydrostatic_bulk_modulus_GPa": 155, "bulk_modulus_bounds_GPa": [155, 155], "shear_modulus_bounds_GPa": [100, 101], "universal_anisotropy_index": 0.05, "bulk_over_shear_modulus": 1.54, "young_moduli_along_x_y_z_GPa": [224, 224, 224], "linear_compressibilities_along_x_y_z_per_TPa": [2.15, 2.15, 2.15], "longitudinal_sound_speed_km_per_s": 8.09, "transverse_sound_speed_km_per_s": 4.77, "mean_sound_speed_km_per_s": 5.29, "debye_temperature_K": 671, "minimum_lattice_thermal_conductivity_W_per_m_K": 1.8}, "measured": ["Measured on Ca2Nb2O7 (phase not stated): density 4.39 g/cm³.", "Measured on Ca2Nb2O7 (P21): density 4.39 g/cm³."], "ground_state": {"method": "r²SCAN", "program": "dft", "energy_above_hull_meV_per_atom": 39, "magnetic_order": "none"}, "notes_on_the_results": {"notes": ["The remaining notes are on the crystal's structure and ground state.", "The crystal lies 39 meV per atom above another structure of this formula, in space group Pna2_1."]}, "run_times": {"this_property": ["r²SCAN relaxation in a fixed cell for the elastic constants, 2 runs (22 atoms, 4×4×4 k-mesh, 4 steps): 13 to 14 s each on 16 vCPUs (AMD EPYC)."]}}